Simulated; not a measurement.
{"property": "capture of carriers at a defect's level", "host": "tetragonal SrTiO₃", "formula": "SrTiO3", "space_group": "I4/mcm", "defect": "Ir on a site of Ti", "symbol": "Ir_Ti", "level": "(+1/0)", "series": ["Capture at the levels of Ir_Ti in tetragonal SrTiO₃", "Capture at the (+1/0) level of Ir_Ti in tetragonal SrTiO₃, alone and with a neighbouring defect", "Capture at the (+1/0) level of defects on a site of Ti in tetragonal SrTiO₃", "Capture at the (+1/0) level of Ir on a cation's site, in several hosts"], "method": "Every value is calculated by DFT, and not measured, in our plane-wave PAW DFT code. Each is under its method's name: the screened hybrid HSE06; DD-r²SCAN, which is r²SCAN with a share of 1/ε∞ = 0.177 of unscreened exact exchange; the middle-range hybrid HISS; or plain r²SCAN, whose gap is too narrow. The cell has 130 sites, on r²SCAN's lattice, with one mean-value k-point and smooth cutoffs centred on 510 eV (HSE06 and HISS) and 570 eV (DD-r²SCAN and r²SCAN). Each charge's start came from a search of many sites, shapes and spins in r²SCAN and HSE06. HSE06 relaxed those starts. To find two states that a downhill path joins, one charge's structure is then given the other charge and relaxed. Each method relaxed both states at those spins, and followed each along the line through the minima, with closed shells kept unpolarised. Lower electronic states were searched for at both minima's structures, and not at the other points. The points take a looser SCF tolerance than the default, which moved a test's energy by under 0.2 meV. Where the carrier leaves its orbital on the defect, the difference of the two curves is extended as a straight line. Levels have Kumagai and Oba's correction (Phys. Rev. B 89, 195205), and count from that method's own band edges. The ions beyond the cell are added, as a second vibration that a point charge displaces, to the relaxation energies, Huang–Rhys factors, light, barriers and cross-sections. Cross-sections follow Alkauskas, Yan and Van de Walle (Phys. Rev. B 90, 075202), on each method's anharmonic curves. All take HSE06's electron–phonon coupling with the bands within 26 meV of the edge, uncorrected for the cell's charge, and a point charge's Sommerfeld factor at HSE06's harmonic mean mass. That analysis is by our own code. There is no spin–orbit coupling, dispersion term, vibrational entropy or narrowing of the gap by vibrations.", "lab_check": {"result": "This kind missed most of the marks that were set before it was compared with measurements. Only its levels passed. The figures are HSE06's, mostly for Si, Ge and GaN, and no gate oxide or silicon nitride was checked.", "levels": "Passed in HSE06 and DD-r²SCAN, and missed in the other two. 55 of 57 were found, and missed by 0.13 eV on average (10% of the gap), and by up to 0.67. DD-r²SCAN's missed by 0.13, HISS's by 0.18 and r²SCAN's by 0.28. Differences within a host missed by 0.14 eV, which is 90% of their mean size, though those over 0.2 eV had the right sign in 93% of pairs. The only three in oxides (Ga₂O₃ and ZnO) were all about 0.4 eV too shallow (34 to 71% of their depth). HSE06's gaps of GaN and AlN are 8% too narrow, and the other hybrids' 5 to 16% too wide. Oxides' gaps may be further off.", "relaxation_energies": "Missed. 20 were too large by 0.17 eV on average (53% of the measured mean), as an offset and not a factor, and the other hybrids' were larger still. In GaN about 0.07 eV of that comes from how the measured ones are defined. Changes within a host were good to 28%, and those over 0.1 eV had the right sign in 96% of pairs. Ten phonon energies were 37% too low, largely as they leave out the ions beyond the cell.", "light": "Missed. All 16 energies were too low, by 0.45 eV on average (17%; DD-r²SCAN's missed by 12% and HISS's by 11%) and by up to 1.3 in ZnO, though changes over 0.2 eV within a host all had the right sign. Ten widths in GaN were within 11% on average, but their order was unreliable.", "cross_sections": "Missed badly. 30 of 44 got a value. The 16 that release under three times their relaxation energy were off by a median factor of 10, and by up to 10⁵. The other 14 were off by a median factor of about 6,000, and by up to 10¹⁰ or more, nearly all too low, as were all 7 at attractive centres.", "barriers": "Missed. The cross-sections' own had a value for only 11, which missed by 0.02 eV on average, or as much as their size. Of the 16 classical barriers on the curves, 8 were under 0.1 eV, and the rest were 0.12 to 2.3 eV. So a high barrier or a small cross-section here doesn't show that the real capture is slow."}, "known_error": "A random sample, of 69 levels of 25 defects, was repeated in HSE06 in a cell about twice as large, at one k-point. In gaps over 2 eV the levels moved by 0.3% of the gap on average, the relaxation energies by 1.5% of their mean and the barriers by 5% of theirs. In narrower gaps those were 1.3%, 7% and 27%, the last mostly in a few cases. Cross-sections typically moved under twofold, but at worst by over 10⁵ (in Ge). By the later, fuller set of those repeats, about one in nine distances between the minima, and one in seven Huang–Rhys factors, moved by 10% or more. Searching 26 crossings in all coordinates changed their barriers by about 20% of their mean, and lowered 5 by over 0.1 eV. In a small cell, VASP's HSE06 repeated 172 sums of the two relaxation energies to 0.3% of their mean in the wider gaps, and to 0.5% in the narrower. In one more it ended in another electronic state, and was 55% higher. A barrier that rests on an extended curve is rough. Searching 47 defects again, with three times the random moves, found a state that was over 0.1 eV lower at 5 of their 154 stable charges (3%), all in oxides.", "definitions": "Q is the mass-weighted distance along the straight line from the higher charge's minimum (x = 0) to the lower's (x = 1). A charge's relaxation energy is its energy at the other's structure above its own minimum. Its phonon energy is from the cell's curvature along Q about that minimum, and its Huang–Rhys factor counts the phonons in its relaxation. A barrier on the curves is the least classical energy at which the two states meet, with the carrier at its band's edge. Tunnelling or a crossing off the line can make a real activation energy far lower, and a repulsive centre's field adds to it. Marcus's is (released − λ)²/4λ, for the mean relaxation energy λ, where the two are within twofold. A capture is inverted if it releases more than the final charge's relaxation energy. Light's energies are vertical ones, between the level and that band's edge. They're given where they lie in the gap and both charges keep the carrier on the defect, and don't show that it glows. A width is at half height, for a Gaussian. It takes one vibration along the line for all those in the cell, and so is narrower than they would give wherever soft and stiff ones both take part. A cross-section is for direct capture by many phonons alone, into one final structure, and is the coefficient over √(3kT/m), with the density-of-states mass. It leaves out capture through excited or hydrogen-like states, other vibrations, Auger capture and light, so a real one can be far larger. The carrier is taken to be in its band, though many oxides trap holes by themselves. A host's atom between the sites, with an empty site beside it, has sometimes just swung aside by about 1 Å, with its bonds whole. A small v is a vacancy.", "notes_with_values_in_HSE06_unless_they_name_another_method": ["This host has a very soft polar vibration, so its values depend more than most on the cell and the lattice.", "Some of these results are doubtful; see the notes after them."], "band_gap_eV": {"HSE06": 3.35, "DD-r²SCAN": 3.75, "HISS": 4.06, "r²SCAN": 2.3}, "level_above_valence_band_eV": {"HSE06": 1.64, "DD-r²SCAN": 1.85, "HISS": 1.97, "r²SCAN": 1.12}, "distance_between_the_minima_u½Å": {"HSE06": 1.61, "DD-r²SCAN": 1.55, "HISS": 1.67, "r²SCAN": 1.44}, "longest_move_of_an_atom_Å": {"HSE06": 0.09, "DD-r²SCAN": 0.08, "HISS": 0.1, "r²SCAN": 0.07}, "part_of_each_relaxation_energy_from_ions_beyond_the_cell_eV": 0.31, "states": [{"charge": 1, "net_spin_μB": 2, "structure_in_HSE06": "One Ir lies on a 6-fold site of Ti, with 6 O at 1.88 to 1.98 Å.", "relaxation_energy_eV": {"HSE06": 0.87, "DD-r²SCAN": 0.87, "HISS": 0.97, "r²SCAN": 0.72}, "phonon_energy_meV": {"HSE06": 43, "DD-r²SCAN": 45, "HISS": 45, "r²SCAN": 42}, "Huang_Rhys_factor": {"HSE06": 16.0, "DD-r²SCAN": 16.0, "HISS": 18.0, "r²SCAN": 13.0}}, {"charge": 0, "net_spin_μB": 1, "structure_in_HSE06": "One Ir lies on a 6-fold site of Ti, with 6 O at 1.96 to 2.01 Å.", "relaxation_energy_eV": {"HSE06": 0.89, "DD-r²SCAN": 0.89, "HISS": 0.99, "r²SCAN": 0.73}, "phonon_energy_meV": {"HSE06": 44, "DD-r²SCAN": 46, "HISS": 46, "r²SCAN": 43}, "Huang_Rhys_factor": {"HSE06": 16.0, "DD-r²SCAN": 16.0, "HISS": 18.0, "r²SCAN": 13.0}}], "electron_capture": {"reaction": "Ir_Ti(+1) + e⁻ → Ir_Ti(0)", "centre": "attractive", "energy_released_eV": {"HSE06": 1.71, "DD-r²SCAN": 1.9, "HISS": 2.09, "r²SCAN": 1.18}, "barrier_rests_on_an_extended_curve_in": "HSE06, DD-r²SCAN, HISS and r²SCAN", "barrier_on_the_curves_eV": {"r²SCAN": 0.07}, "Marcus's_barrier_eV": {"HSE06": 0.2, "DD-r²SCAN": 0.29, "HISS": 0.31, "r²SCAN": 0.07}, "emitted_light_eV": {"HSE06": 0.83, "DD-r²SCAN": 1.01, "HISS": 1.1, "r²SCAN": 0.45}, "its_width_at_0_K_eV": {"DD-r²SCAN": 0.55, "HISS": 0.57}, "absorbed_light_that_frees_the_carrier_eV": {"HSE06": 2.59, "DD-r²SCAN": 2.77, "HISS": 3.06, "r²SCAN": 1.9}, "doubts_on_the_cross_section": "The coupling is that of one of several orbitals of nearly the same energy, so the carrier's own may differ. An attractive centre often captures much faster through its hydrogen-like states.", "direct_multiphonon_cross_section_at_300_K_cm²": {"HSE06": 5.5e-17, "DD-r²SCAN": 8.4e-18, "HISS": 5.6e-18, "r²SCAN": 6.3e-16}, "its_range_among_the_hybrids_in_decades": 1.0, "in_HSE06": {"coupling_eV_per_u½Å": 0.021, "coupling_taken_at": "Ir_Ti(0)", "Sommerfeld_factor_at_300_K": 1.2, "coefficient_at_300_K_cm³_per_s": 6.4e-10, "cross_section_cm²": {"150 K": 4.7e-17, "450 K": 8.4e-17}, "its_activation_energy_near_300_K_eV": 0.02}}, "hole_capture": {"reaction": "Ir_Ti(0) + h⁺ → Ir_Ti(+1)", "centre": "neutral", "energy_released_eV": {"HSE06": 1.64, "DD-r²SCAN": 1.85, "HISS": 1.97, "r²SCAN": 1.12}, "barrier_rests_on_an_extended_curve_in": "HSE06, DD-r²SCAN, HISS and r²SCAN", "barrier_on_the_curves_eV": {"r²SCAN": 0.05}, "Marcus's_barrier_eV": {"HSE06": 0.16, "DD-r²SCAN": 0.27, "HISS": 0.25, "r²SCAN": 0.05}, "emitted_light_eV": {"HSE06": 0.77, "DD-r²SCAN": 0.98, "HISS": 1.0, "r²SCAN": 0.4}, "its_width_at_0_K_eV": {"HSE06": 0.52, "HISS": 0.56}, "absorbed_light_that_frees_the_carrier_eV": {"HSE06": 2.53, "DD-r²SCAN": 2.74, "HISS": 2.96, "r²SCAN": 1.85}, "doubts_on_the_cross_section": "With the coupling at Ir_Ti(+1) instead, HSE06 gives 2e-16 cm², though that coupling may be another orbital's.", "direct_multiphonon_cross_section_at_300_K_cm²": {"HSE06": 6.3e-18, "DD-r²SCAN": 1.3e-18, "HISS": 1.5e-18, "r²SCAN": 5e-17}, "its_range_among_the_hybrids_in_decades": 0.7, "in_HSE06": {"coupling_eV_per_u½Å": 0.02, "coupling_taken_at": "Ir_Ti(0)", "Sommerfeld_factor_at_300_K": 1.0, "coefficient_at_300_K_cm³_per_s": 4.1e-11, "cross_section_cm²": {"150 K": 4.6e-18, "450 K": 1.1e-17}, "its_activation_energy_near_300_K_eV": 0.03}}, "agreement_between_methods": {"the_level_lies": {"in the gap's lower half": "HSE06, DD-r²SCAN, HISS and r²SCAN"}, "the_lower_barrier_on_the_curves_is": {"neither, within 0.05 eV or both too high": "HSE06, DD-r²SCAN, HISS and r²SCAN"}, "the_electron's_capture_is": {"inverted": "HSE06, DD-r²SCAN, HISS and r²SCAN"}, "the_hole's_capture_is": {"inverted": "HSE06, DD-r²SCAN, HISS and r²SCAN"}, "range_of_λ_among_the_hybrids_as_percent_of_its_mean": 11}, "atoms_in_HSE06": {"orbital_that_takes_the_carrier": "By Löwdin's projections at x = 0.5 and one k-point, which can make like atoms differ, it has 53% on Ir1 (mostly d), 12% on O1 (mostly p), 10% on O2 (mostly p) and 6% on O3 (mostly p), and 1% on the half of the atoms that is furthest from the defect.", "bonds_and_near_distances_that_change_most_Å_from_+1_to_0": ["Ti2–O2 2.102 → 1.948", "Ti3–O1 2.129 → 1.987", "Ti1–O3 1.997 → 1.902", "Ti2–O7 1.856 → 1.937", "O2–Ir1 1.890 → 1.969", "O1–Ir1 1.881 → 1.959"], "columns": "atom | place at x = 0, in Å from the defect's middle | move to x = 1, in Å | moments at x = 0 and 1, in μB | Bader charges likewise", "nearest_atoms": ["Ir1 | 0.00 0.00 0.00 | 0.00 0.00 0.00 | 1.15 0.64 | 2.14 1.87", "O1 | -1.25 1.41 0.04 | -0.08 0.03 0.01 | 0.26 0.08 | -1.18 -1.25", "O2 | 1.27 -1.39 -0.07 | 0.06 -0.05 -0.01 | 0.24 0.07 | -1.19 -1.25", "O3 | -1.46 -1.31 -0.07 | -0.02 -0.05 0.00 | 0.06 0.00 | -1.24 -1.26", "O4 | 0.00 -0.07 1.96 | 0.01 -0.02 -0.01 | 0.06 0.09 | -1.25 -1.25", "O5 | 1.48 1.32 0.05 | 0.00 0.04 0.00 | 0.04 0.00 | -1.25 -1.25", "O6 | 0.01 0.07 -1.98 | -0.01 0.01 0.01 | 0.04 0.06 | -1.25 -1.26", "Sr1 | 2.74 0.00 -1.95 | 0.00 -0.01 0.02 | 0.01 0.00 | 1.64 1.64", "Sr2 | 2.73 0.00 2.02 | -0.01 0.00 -0.01 | 0.01 0.00 | 1.64 1.64", "Sr3 | -0.04 -2.79 -1.94 | 0.00 0.01 0.01 | 0.01 0.00 | 1.65 1.64", "Sr4 | -0.04 2.79 -1.95 | 0.00 -0.02 0.02 | 0.01 0.00 | 1.64 1.64", "Sr5 | -2.81 -0.01 -1.94 | 0.01 0.00 0.02 | 0.01 0.00 | 1.64 1.64", "Sr6 | -0.03 2.77 2.01 | 0.00 -0.02 -0.01 | 0.01 0.00 | 1.65 1.64", "Sr7 | -0.03 -2.77 2.00 | -0.01 0.01 -0.01 | 0.01 0.00 | 1.65 1.64", "Ti1 | -2.78 -2.80 0.07 | 0.00 0.06 -0.01 | 0.00 0.00 | 2.41 2.40", "Ti2 | 2.79 -2.84 0.06 | -0.06 0.04 0.00 | 0.00 0.00 | 2.40 2.40", "Ti3 | -2.86 2.79 0.04 | 0.04 -0.04 0.01 | 0.00 0.00 | 2.40 2.40", "O7 | 4.21 -4.04 0.03 | -0.02 -0.03 0.01 | 0.00 0.00 | -1.33 -1.35"]}, "curves_in_HSE06": {"columns": "x | Q in u½Å | the cell's energy in eV above its own minimum, of Ir_Ti(+1) | of Ir_Ti(0). Brackets mark a point that the curve leaves out, as one charge's electrons are changing their state there or before it, and a dash one that wasn't obtained.", "points": ["-2.01 | -3.24 | 2.621 | –", "-1.51 | -2.43 | 1.416 | –", "-1.01 | -1.62 | 0.612 | –", "-0.50 | -0.80 | 0.145 | (1.204)", "0.00 | 0.00 | 0.000 | (0.575)", "0.25 | 0.40 | 0.035 | 0.328", "0.50 | 0.81 | 0.141 | 0.147", "0.75 | 1.21 | 0.316 | 0.037", "1.00 | 1.61 | 0.560 | 0.000", "1.49 | 2.40 | (1.062) | 0.149", "1.97 | 3.17 | – | 0.620", "2.43 | 3.91 | – | 1.423", "2.89 | 4.65 | – | 2.639"]}, "host_crystal": {"primitive_cell_Å": ["-5.5178 0.0000 0.0000", "0.0000 -5.5178 0.0000", "2.7589 2.7589 3.9129"], "supercell_matrix": [[-2, 1, 0], [-1, -1, 1], [2, 1, 3]], "nearest_image_Å": 12.3, "means_over_directions_in_r²SCAN": {"optical_permittivity": 5.65, "static_permittivity": 335.0, "mean_longitudinal_optical_phonon_meV": 91}, "masses_of_one_band_and_valley_in_HSE06": {"electron": {"density_of_states": 1.0, "harmonic_mean": 0.59}, "hole": {"density_of_states": 3.2, "harmonic_mean": 1.2}}}, "notes_on_the_results": {"notes_with_values_in_HSE06_unless_they_name_another_method": ["In HSE06, DD-r²SCAN and r²SCAN the carrier changes its orbital on the defect between the minima. The curves keep to one orbital, so barriers beyond that change are less sure.", "In the search for starts, HSE06's perfect cell of this host gained energy by distorting, and a defect's two charges may take unequal parts of that gain."]}, "run_times": ["HSE06 relaxation and search for lower electronic states in our DFT code, 3 runs (130 atoms): 34 to 41 s each on one H100.", "HSE06 in our DFT code: both charges' relaxations, the points of both curves, and the searches for lower electronic states (130 atoms): 316 s on one H100.", "HSE06 relaxation of the perfect supercell, and band edges in the primitive cell, in our DFT code (130 atoms): 22 s on one H100.", "HSE06 electron–phonon couplings with the band edges in our DFT code (130 atoms): 161 s on one H100.", "DD-r²SCAN in our DFT code: both charges' relaxations, the points of both curves, and the searches for lower electronic states (130 atoms): 440 s on one H100.", "DD-r²SCAN relaxation of the perfect supercell, and band edges in the primitive cell, in our DFT code (130 atoms): 21 s on one H100.", "HISS in our DFT code: both charges' relaxations, the points of both curves, and the searches for lower electronic states (130 atoms): 365 s on one H100.", "HISS relaxation of the perfect supercell, and band edges in the primitive cell, in our DFT code (130 atoms): 38 s on one H100.", "r²SCAN in our DFT code: both charges' relaxations, the points of both curves, and the searches for lower electronic states (130 atoms): 993 s on 32 vCPUs (Intel Xeon 6975P-C).", "r²SCAN relaxation of the perfect supercell, and band edges in the primitive cell, in our DFT code (130 atoms): 24 s on 32 vCPUs (AMD EPYC 9755)."]}